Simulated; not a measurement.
{"formula": "Mg2ZnBN3", "space_group": "P6_3/mmc", "property": "infrared spectrum", "method": {"name": "r²SCAN, from the harmonic vibrations at Γ and the Born charges", "program": "dft", "known_error": "In our tests of r²SCAN on 200 measured infrared and Raman lines of 41 crystals, half of the frequencies were within 1.6% and nine in ten within 7%, soft ones worst, but no intensity was compared with a measurement."}, "notes": ["By symmetry, the optical modes are 2A1g + 2E1g + 4E2g, seen in Raman spectra alone; 4A2u + 4E1u, seen in infrared spectra alone; and 4B1g + 3B2u + 3E2u, seen in neither.", "Only a few kinds of bond are examined in naming a mode's motion, so it may also stretch others.", "The lines are at their harmonic, transverse frequencies. Stability away from Γ wasn't calculated. Intensities are areas, averaged over directions and for a mole of the formula as it's written. A relative one has the largest as 100, and is null where symmetry forbids the line. Brackets give the direction of the field that is absorbed. Only the main shares of the kinetic energy are given.", "The remaining notes are on the crystal's structure and ground state.", "The gap in r²SCAN is typically 20 to 30% too narrow, by our tests."], "caution": "Some of these results are doubtful; see the notes after them.", "structure": {"cell": {"a": 3.444, "c": 16.479}, "sites": [["Mg", "4f", "1/3", "2/3", 0.1228], ["Zn", "2b", 0, 0, 0.25], ["B", "2a", 0, 0, 0], ["N", "2c", "1/3", "2/3", 0.25], ["N", "4e", 0, 0, 0.0811]], "relaxed_in": "r²SCAN", "starting_structure": "a calculated one, made by putting other elements into a structure from the Materials Project or the Crystallography Open Database and relaxing it with the learned potential PET-OMat"}, "values": {"infrared_active_lines": 8, "strongest_line_cm-1": 1802, "its_intensity_km_per_mol": 1682, "total_intensity_km_per_mol": 5283, "highest_polar_longitudinal_frequency_cm-1": 1868, "lines": [{"frequency_cm-1": 42, "symmetry": "E2g", "relative_intensity": null, "raman_active": true, "kinetic_energy": "Zn 48%, Mg 26%, N 26%"}, {"frequency_cm-1": 102, "symmetry": "E2u", "relative_intensity": null, "raman_active": false, "kinetic_energy": "Mg 52%, N 35%"}, {"frequency_cm-1": 121, "symmetry": "E1g", "relative_intensity": null, "raman_active": true, "kinetic_energy": "Mg 59%, N 41%"}, {"frequency_cm-1": 129, "symmetry": "B1g", "relative_intensity": null, "raman_active": false, "kinetic_energy": "Zn 91%"}, {"frequency_cm-1": 138, "symmetry": "E1u (⊥ c)", "relative_intensity": 0, "raman_active": false, "kinetic_energy": "Zn 46%, N 24%, Mg 23%"}, {"frequency_cm-1": 146, "symmetry": "E2g", "relative_intensity": null, "raman_active": true, "kinetic_energy": "Zn 38%, Mg 32%, N 30%"}, {"frequency_cm-1": 172, "symmetry": "A2u (∥ c)", "relative_intensity": 6, "raman_active": false, "kinetic_energy": "Zn 58%, N 24%"}, {"frequency_cm-1": 197, "symmetry": "B2u", "relative_intensity": null, "raman_active": false, "kinetic_energy": "N 44%, Mg 39%, B 17%", "motion": "shifts BN₂ groups"}, {"frequency_cm-1": 312, "symmetry": "B1g", "relative_intensity": null, "raman_active": false, "kinetic_energy": "Mg 70%, N 21%"}, {"frequency_cm-1": 390, "symmetry": "A2u (∥ c)", "relative_intensity": 27, "raman_active": false, "kinetic_energy": "Mg 46%, N 39%"}, {"frequency_cm-1": 396, "symmetry": "E2u", "relative_intensity": null, "raman_active": false, "kinetic_energy": "Mg 46%, B 32%, N 23%", "motion": "stretches Mg–N"}, {"frequency_cm-1": 396, "symmetry": "E1u (⊥ c)", "relative_intensity": 37, "raman_active": false, "kinetic_energy": "Mg 45%, B 32%, N 23%", "motion": "stretches Mg–N"}, {"frequency_cm-1": 410, "symmetry": "A1g", "relative_intensity": null, "raman_active": true, "kinetic_energy": "Mg 99%"}, {"frequency_cm-1": 435, "symmetry": "E1g", "relative_intensity": null, "raman_active": true, "kinetic_energy": "N 59%, Mg 41%", "motion": "turns BN₂ groups"}, {"frequency_cm-1": 435, "symmetry": "E2g", "relative_intensity": null, "raman_active": true, "kinetic_energy": "N 59%, Mg 41%", "motion": "turns BN₂ groups"}, {"frequency_cm-1": 475, "symmetry": "E1u (⊥ c)", "relative_intensity": 81, "raman_active": false, "kinetic_energy": "N 85%", "motion": "stretches Zn–N"}, {"frequency_cm-1": 475, "symmetry": "E2g", "relative_intensity": null, "raman_active": true, "kinetic_energy": "N 85%", "motion": "stretches Zn–N"}, {"frequency_cm-1": 508, "symmetry": "B2u", "relative_intensity": null, "raman_active": false, "kinetic_energy": "Mg 61%, N 27%"}, {"frequency_cm-1": 561, "symmetry": "A2u (∥ c)", "relative_intensity": 32, "raman_active": false, "kinetic_energy": "N 85%", "motion": "stretches Mg–N"}, {"frequency_cm-1": 614, "symmetry": "E2u", "relative_intensity": null, "raman_active": false, "kinetic_energy": "B 55%, N 43%", "motion": "bends BN₂ groups"}, {"frequency_cm-1": 614, "symmetry": "E1u (⊥ c)", "relative_intensity": 31, "raman_active": false, "kinetic_energy": "B 55%, N 43%", "motion": "bends BN₂ groups"}, {"frequency_cm-1": 628, "symmetry": "B1g", "relative_intensity": null, "raman_active": false, "kinetic_energy": "N 75%, Mg 24%", "motion": "stretches Mg–N"}, {"frequency_cm-1": 1087, "symmetry": "B1g", "relative_intensity": null, "raman_active": false, "kinetic_energy": "N 99%", "motion": "stretches B–N symmetrically"}, {"frequency_cm-1": 1087, "symmetry": "A1g", "relative_intensity": null, "raman_active": true, "kinetic_energy": "N 99%", "motion": "stretches B–N symmetrically"}, {"frequency_cm-1": 1802, "symmetry": "A2u (∥ c)", "relative_intensity": 100, "raman_active": false, "kinetic_energy": "B 73%, N 26%", "motion": "stretches B–N antisymmetrically"}, {"frequency_cm-1": 1868, "symmetry": "B2u", "relative_intensity": null, "raman_active": false, "kinetic_energy": "B 71%, N 29%", "motion": "stretches B–N antisymmetrically"}]}, "ground_state": {"method": "r²SCAN", "program": "dft", "energy_above_hull_meV_per_atom": 12, "magnetic_order": "none"}, "notes_on_the_results": {"notes": ["The second strongest line, at 475 cm⁻¹, is 81% as strong as the strongest, so a small error could make them change places.", "The Born charges, as means over directions and each element's atoms, are 1.92 for Mg, 1.90 for Zn, 1.04 for B and −2.26 for N. A line's dipole needn't follow from the mean Born charges, since their principal values run from 1.26 to 2.23 for Zn, from 0.16 to 2.79 for B and from −3.20 to −1.57 for N."]}, "run_times": {"this_property": ["r²SCAN DFPT Γ-point phonons, permittivity and Born charges with their ground state (14 atoms, 162 k-points, 432-point k-mesh for the density and further k-points of its own for the field's response): 6 s on one H100 GPU."]}}